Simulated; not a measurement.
{"material": "amorphous La₅₂Nb₄₈ oxide", "family": "optical oxide films and glasses", "design": {"base": "La", "second": "Nb", "second_percent": 48, "third": null, "third_percent": 0, "fourth": null, "fourth_percent": 0}, "nominal_atomic_percent": {"La": 17.45, "Nb": 16.11, "O": 66.44}, "method": "One cell of this glass, which learned potentials quenched from the melt and DFT then relaxed. One cell's values scatter about the glass's. Springs kept the hot anions from pairing. So fast a quench leaves more disorder than a real glass has, and the composition may really crystallise or unmix. VASP then calculated the cells in r²SCAN+rVV10 at one k-point, without spin. A cell counts as relaxed if no force is over 0.15 eV/Å. A learned potential proposes how the ions follow a strain or a field, and directions in which it slides are pinned. That can leave one cell's modulus a fifth too high. The moduli are Voigt's averages, an upper bound. Neighbours are counted within 1.32 times the cation's usual distance to its three nearest anions, and their means are over the cations. The mean bond length averages each kind of bond's median. The formation energy is from the elements' crystals and molecules, whose runs had their own cutoff and k-meshes, with no correction. The electrons' responses are plain r²SCAN's. The spectrum is of independent electrons on a finer mesh, with the empty bands raised by HSE06's shift. Tauc's line is fitted where α is 30,000 to 200,000 per cm, and no gap is given where it ends well below the cells' lowest transitions. The index is at 633 nm, from ε∞ in a finite field, with that spectrum's dispersion.", "check_against_measurements": {"summary": "Against measurements on dense films and bulk glasses of oxides and oxynitrides, this method's mean error, and its root-mean-square error in a change, were: density 1% low and 5% (45 cases); Young's modulus 18% low and 21% (29 cases); index 1% high and 3% (34 cases); dielectric constant κ 3% low and 37% (76 cases); Tauc gap 13% low and 23% (31 cases, and 1 with no value). Over amorphous materials of all sorts, they were 1% high and 2% for 50 bond lengths, and 1% high and 13% for 53 coordination numbers. No formation energy or thermal conductivity was compared.", "properties": {"density": {"bar": "met", "least_change_taken_as_resolved": "12%"}, "Young's modulus": {"bar": "missed, with an error in a change of 21% (23% among films), against a bar of 11% and 64% for predicting no change", "least_change_taken_as_resolved": "26%"}, "refractive index": {"bar": "missed, with an error in a change of 4.1% among films, against a bar of 3.5% and 19% for predicting no change", "least_change_taken_as_resolved": "7%"}, "dielectric constant κ": {"bar": "missed, with an error in a change of 37% (45% among films), against a bar of 15% and 90% for predicting no change", "least_change_taken_as_resolved": "57%"}, "Tauc gap": {"bar": "missed, with an error in a change of 23%, against a bar of 9% and 39% for predicting no change", "least_change_taken_as_resolved": "26%"}, "mean bond length": {"bar": "missed, with an error in a change of 2.7% among films, against a bar of 2% and 22% for predicting no change", "least_change_taken_as_resolved": "4%"}, "mean coordination number": {"bar": "missed, with an error in a change of 13% (15% among films), against a bar of 10% and 69% for predicting no change", "least_change_taken_as_resolved": "17%"}}}, "known_limit": "In the comparison with measurements, five of nine films with much La or Zr had a calculated κ of 1.6 to 1.8 times the measured one, though two of LaLuO₃ had a third too little. So a rise in κ that comes from adding either may not be real.", "atoms_in_the_cell": {"La": 17, "Nb": 17, "O": 68}, "density_g_per_cm3": 5.519, "youngs_modulus_gpa": 70.976, "mean_coordination": 6.529, "mean_bond_length_angstrom": 2.274, "formation_energy_ev_per_atom": -3.363, "bulk_modulus_gpa": 68.975, "shear_modulus_gpa": 26.713, "failures": [], "structure_from_the_learned_potential": {"cubic_cell_side_angstrom": 11.52, "positions_angstrom": {"La": [[11.15, 9.052, 8.13], [2.069, 0.121, 11.304], [5.716, 1.422, 5.184], [3.057, 7.162, 10.304], [8.729, 1.176, 9.789], [10.694, 8.972, 4.118], [0.367, 1.15, 3.032], [0.834, 1.71, 8.269], [8.17, 7.114, 1.916], [11.012, 4.853, 4.178], [7.624, 8.381, 9.276], [6.13, 4.611, 7.647], [2.689, 7.409, 6.298], [7.848, 0.41, 1.996], [2.687, 3.495, 5.74], [6.51, 9.066, 4.873], [3.262, 3.194, 2.243]], "Nb": [[9.501, 2.832, 6.764], [5.453, 9.038, 0.362], [11.279, 6.64, 0.814], [6.382, 3.497, 11.446], [5.088, 5.845, 4.518], [4.406, 11.248, 2.439], [11.215, 2.935, 0.167], [0.601, 5.173, 7.993], [8.847, 6.494, 6.576], [4.891, 1.248, 8.661], [4.582, 9.815, 8.055], [9.278, 4.932, 9.695], [3.512, 3.917, 9.922], [7.449, 4.044, 3.424], [10.585, 10.068, 11.468], [9.102, 0.323, 5.109], [1.77, 10.792, 5.99]], "O": [[10.102, 1.356, 7.907], [3.349, 9.823, 6.414], [8.99, 4.954, 2.876], [9.38, 3.361, 10.803], [7.887, 2.263, 3.585], [1.418, 2.382, 0.797], [7.243, 8.377, 0.145], [0.564, 9.944, 10.276], [10.106, 6.867, 5.252], [4.581, 10.75, 4.188], [4.294, 5.404, 6.268], [4.797, 2.606, 7.219], [8.398, 8.571, 3.571], [10.192, 8.49, 0.891], [10.319, 1.86, 5.084], [8.501, 3.484, 8.326], [11.51, 4.781, 0.938], [0.841, 8.824, 6.018], [9.805, 6.317, 10.953], [7.236, 1.893, 0.112], [9.001, 4.457, 5.749], [1.249, 7.425, 0.248], [8.027, 1.636, 6.262], [11.129, 6.863, 2.683], [9.156, 11.319, 0.189], [4.599, 7.65, 4.746], [2.092, 1.13, 6.172], [9.514, 9.718, 9.711], [6.469, 0.571, 9.298], [10.214, 5.738, 7.959], [3.58, 8.211, 8.279], [3.787, 11.148, 9.217], [2.379, 4.956, 10.855], [9.796, 11.342, 3.386], [9.818, 10.411, 5.967], [5.503, 1.17, 2.324], [6.073, 9.998, 1.991], [7.063, 6.587, 6.018], [5.6, 3.06, 9.603], [11.381, 1.45, 10.426], [6.419, 3.894, 1.865], [7.374, 4.912, 10.816], [0.814, 10.955, 7.609], [3.168, 1.971, 9.648], [1.212, 6.867, 8.521], [7.909, 6.048, 8.594], [1.157, 5.523, 6.129], [0.236, 10.986, 1.143], [4.544, 7.531, 0.685], [7.358, 11.245, 4.503], [10.311, 2.212, 1.555], [11.378, 3.446, 6.893], [3.941, 2.419, 4.251], [6.244, 4.104, 4.948], [3.952, 10.365, 0.632], [9.03, 8.185, 7.364], [3.676, 5.181, 3.591], [4.405, 5.405, 9.186], [6.561, 6.125, 3.304], [5.063, 0.067, 7.113], [6.231, 9.199, 7.414], [11.285, 4.294, 9.599], [5.345, 9.146, 9.958], [2.746, 0.619, 2.172], [1.24, 3.352, 3.748], [0.978, 10.762, 4.294], [4.43, 3.611, 0.183], [2.133, 3.972, 8.277]]}}, "structure_relaxed_by_dft": {"cubic_cell_side_angstrom": 11.481, "positions_angstrom": {"La": [[11.131, 9.019, 8.088], [2.077, 0.131, 11.266], [5.68, 1.411, 5.158], [3.087, 7.141, 10.282], [8.71, 1.086, 9.749], [10.682, 8.961, 4.068], [0.386, 1.164, 3.026], [0.83, 1.707, 8.232], [8.154, 7.086, 1.886], [10.978, 4.839, 4.198], [7.601, 8.377, 9.247], [6.117, 4.588, 7.611], [2.679, 7.38, 6.267], [7.822, 0.387, 2.001], [2.698, 3.505, 5.703], [6.497, 9.036, 4.843], [3.229, 3.246, 2.201]], "Nb": [[9.446, 2.827, 6.748], [5.431, 8.988, 0.392], [11.268, 6.6, 0.834], [6.377, 3.451, 11.4], [5.072, 5.852, 4.494], [4.379, 11.22, 2.429], [11.159, 2.913, 0.152], [0.577, 5.16, 7.97], [8.797, 6.501, 6.546], [4.876, 1.234, 8.636], [4.565, 9.769, 8.041], [9.212, 4.903, 9.676], [3.497, 3.906, 9.868], [7.417, 4.033, 3.42], [10.579, 10.023, 11.427], [9.075, 0.331, 5.107], [1.784, 10.753, 5.95]], "O": [[10.063, 1.349, 7.865], [3.356, 9.793, 6.391], [8.961, 4.939, 2.889], [9.313, 3.314, 10.788], [7.85, 2.255, 3.582], [1.41, 2.37, 0.776], [7.231, 8.375, 0.145], [0.601, 9.886, 10.236], [10.098, 6.873, 5.261], [4.542, 10.753, 4.193], [4.282, 5.414, 6.252], [4.769, 2.589, 7.18], [8.388, 8.543, 3.537], [10.175, 8.442, 0.887], [10.266, 1.896, 5.061], [8.455, 3.474, 8.314], [0.005, 4.744, 0.939], [0.849, 8.81, 5.971], [9.754, 6.269, 10.943], [7.19, 1.826, 0.085], [8.934, 4.481, 5.775], [1.279, 7.393, 0.265], [7.975, 1.628, 6.259], [11.127, 6.839, 2.698], [9.14, 11.259, 0.225], [4.562, 7.651, 4.716], [2.092, 1.138, 6.12], [9.486, 9.766, 9.656], [6.437, 0.499, 9.267], [10.176, 5.76, 7.965], [3.537, 8.175, 8.246], [3.766, 11.096, 9.207], [2.387, 4.918, 10.858], [9.772, 11.304, 3.392], [9.799, 10.382, 5.965], [5.493, 1.164, 2.296], [6.038, 9.942, 2.034], [7.03, 6.621, 5.931], [5.586, 3.018, 9.548], [11.334, 1.401, 10.385], [6.412, 3.872, 1.836], [7.341, 4.897, 10.73], [0.816, 10.925, 7.566], [3.142, 1.95, 9.62], [1.21, 6.843, 8.507], [7.85, 6.052, 8.519], [1.156, 5.507, 6.113], [0.24, 10.931, 1.16], [4.543, 7.468, 0.728], [7.341, 11.201, 4.495], [10.26, 2.19, 1.553], [11.323, 3.459, 6.869], [3.944, 2.451, 4.19], [6.219, 4.103, 4.947], [3.927, 10.313, 0.636], [8.986, 8.191, 7.334], [3.632, 5.187, 3.597], [4.41, 5.398, 9.166], [6.516, 6.099, 3.243], [5.036, 0.056, 7.084], [6.21, 9.153, 7.391], [11.222, 4.241, 9.58], [5.287, 9.071, 9.941], [2.731, 0.651, 2.155], [1.228, 3.361, 3.727], [1.011, 10.721, 4.241], [4.44, 3.572, 0.168], [2.125, 3.961, 8.26]]}}, "run_times": ["melt and quench on the learned potential PET-MAD-S 1.6 (with VASP's single points, to correct its pressure), 3 runs (101 atoms): 6,764 to 7,270 s each on 4 vCPUs (AMD EPYC).", "r²SCAN+rVV10 relaxation in VASP, 6 runs (101 to 102 atoms): 651 to 4,820 s each on 16 vCPUs (AMD EPYC).", "r²SCAN response to a field in VASP, 4 runs (101 to 102 atoms): 2,461 to 6,335 s each on 16 vCPUs (AMD EPYC, Intel Xeon).", "r²SCAN response to a field in VASP (again, by damped steps, as the Born charges had missed their sum rule) (101 atoms): 6,390 s on 16 vCPUs (AMD EPYC).", "r²SCAN+rVV10 force constants in VASP, 4 runs (101 to 102 atoms): 870 to 1,721 s each on 16 vCPUs (AMD EPYC, Intel Xeon).", "r²SCAN+rVV10 elastic constants in VASP, 6 runs (101 to 102 atoms): 1,267 to 2,349 s each on 16 vCPUs (AMD EPYC, Intel Xeon).", "HSE06 levels in VASP, 4 runs (101 to 102 atoms): 354 to 851 s each on 16 vCPUs (AMD EPYC, Intel Xeon).", "r²SCAN optical spectrum in VASP, 4 runs (101 to 102 atoms): 1,169 to 1,875 s each on 16 vCPUs (AMD EPYC, Intel Xeon).", "melt and quench on the learned potential PET-MAD-S 1.6, 3 runs (101 to 102 atoms): 4,887 to 5,079 s each on 4 vCPUs (Intel Xeon)."]}